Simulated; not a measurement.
{"material": "amorphous Y₂Zn₂O₅ on 4H-SiC", "family": "amorphous insulators on GaN and silicon carbide", "design": {"channel": "4H-SiC", "host": "Y", "guest": "Zn", "share": 0.5, "nitrogen": 0}, "what": "one cell of amorphous Y₂Zn₂O₅", "formula": "Y26Zn26O65", "method": "Quenched from the melt with the learned potential PET-MAD, which also gave the vibrations, and relaxed with its cell in r²SCAN (our DFT code). The gap with vibrations is from one snapshot, so its difference from the gap at rest is noisy. A gap is at Γ. It passes over one filled level for every 20 anions, and up to as many empty ones that are spread over fewer than ten atoms. The optical permittivity is from r²SCAN in VASP.", "check_against_measurements": {"summary": "Barriers for holes were compared with 18 photoemission values from three groups, mostly of simple oxides on GaN. A change of insulator within one group's values was 0.63 eV off, against 1.03 eV for predicting no change, but among the metal oxides alone it was hardly better than predicting no change. Barriers for electrons failed the same check (1.6 eV off, no better than no change), and oxynitrides, the interface's own dipole and the other properties are unchecked.", "properties": {"barrier for holes": {"bar": "missed, with an error in a change of 0.63 eV, where 0.5 was allowed and predicting no change gives 1.03", "least_change_taken_as_resolved": "0.65 eV"}}, "failed": {"barrier for electrons": "an error in a change of 1.63 eV, against a bar of 0.50 and 1.60 for predicting no change"}}, "known_limit": "Against 12 measured cases on GaN and SiC, ten of this method's conduction edges were within about 0.8 eV, as often high as low. MgO's was about 3 eV too low, and that of an oxide of Al and Ti 1.5 eV too high. So a change in the barrier for electrons between insulators was no better than predicting none.", "caveats": ["By our own rule, a cell is partly crystallised if its cations' strongest Bragg peak is over half a perfect crystal's. Glassy ones have 0.15 to 0.4 of it, and some lie between.", "The hybrid's gaps of these glasses can miss those of real films by about 2 eV either way. Silica's is 9.9 eV against a measured 8.9 (Afanas'ev and Stesmans, 2000), and MgO's barriers on GaN are 2.3 eV for holes and 0.1 for electrons, against a measured 1.2 and 2.8 (Supardan and colleagues, 2019)."], "quench_ps": 14.4, "partly_crystallised": false, "density_g_cm3": 5.169, "optical_permittivity_zz": 3.867, "gap_ev": {"r2scan": 2.818, "hse06": 3.936, "dielectric_dependent_pbe0": 4.748, "dielectric_dependent_pbe0_with_vibrations": 4.525}, "cations": {"Y": {"anions_around": 6.192, "median_bond_angstrom": 2.295}, "Zn": {"anions_around": 3.962, "median_bond_angstrom": 1.981}}, "largest_force_left_ev_angstrom": 0.041, "structure_from_learned_potential": {"lattice_angstrom": [[11.765, 0.0, 0.0], [0.0, 11.765, 0.0], [0.0, 0.0, 11.765]], "sites_fractional": [["O", 0.5364, 0.1313, 0.8625], ["Y", 0.9057, 0.6469, 0.2612], ["O", 0.2533, 0.2806, 0.7749], ["O", 0.8055, 0.4861, 0.2638], ["Y", 0.5799, 0.9686, 0.9561], ["O", 0.1469, 0.0959, 0.5922], ["Y", 0.8369, 0.2934, 0.6348], ["Zn", 0.7078, 0.703, 0.52], ["O", 0.5548, 0.8116, 0.0926], ["Y", 0.8382, 0.0042, 0.6226], ["Zn", 0.2188, 0.6084, 0.6704], ["O", 0.8439, 0.7007, 0.4361], ["O", 0.5632, 0.5409, 0.9614], ["Zn", 0.3844, 0.8155, 0.102], ["O", 0.026, 0.3562, 0.6425], ["O", 0.3701, 0.209, 0.2478], ["O", 0.3752, 0.9657, 0.9313], ["O", 0.0006, 0.6386, 0.9059], ["Zn", 0.6577, 0.1495, 0.7594], ["Y", 0.3572, 0.3695, 0.6599], ["O", 0.1779, 0.8482, 0.4787], ["O", 0.7639, 0.659, 0.112], ["O", 0.885, 0.8257, 0.2307], ["O", 0.9323, 0.9215, 0.4827], ["O", 0.6426, 0.3199, 0.0141], ["Y", 0.6468, 0.4485, 0.3746], ["Zn", 0.6141, 0.9961, 0.2505], ["Zn", 0.1478, 0.5378, 0.2919], ["Y", 0.1843, 0.9693, 0.9934], ["Y", 0.2198, 0.3212, 0.9561], ["O", 0.252, 0.2954, 0.483], ["Zn", 0.0424, 0.0553, 0.4643], ["O", 0.2816, 0.4495, 0.2794], ["Y", 0.9843, 0.4025, 0.1074], ["Zn", 0.506, 0.2207, 0.3261], ["O", 0.6999, 0.8702, 0.5796], ["O", 0.7823, 0.0553, 0.2523], ["Y", 0.5295, 0.9721, 0.536], ["O", 0.7407, 0.6586, 0.873], ["Zn", 0.8642, 0.3287, 0.9039], ["O", 0.6497, 0.6403, 0.6647], ["O", 0.8936, 0.2602, 0.2085], ["O", 0.7163, 0.9954, 0.8034], ["Zn", 0.5946, 0.7009, 0.9723], ["O", 0.4656, 0.7988, 0.4877], ["Zn", 0.0306, 0.7711, 0.802], ["O", 0.1661, 0.8108, 0.8953], ["Y", 0.8792, 0.019, 0.9009], ["O", 0.4245, 0.1917, 0.6347], ["Y", 0.0181, 0.4985, 0.7772], ["Y", 0.1759, 0.6293, 0.9845], ["O", 0.3549, 0.6991, 0.9781], ["O", 0.5814, 0.0852, 0.3889], ["O", 0.0385, 0.368, 0.9175], ["O", 0.4639, 0.4985, 0.7486], ["Zn", 0.4046, 0.5419, 0.9038], ["Y", 0.3594, 0.1065, 0.8011], ["O", 0.5531, 0.8111, 0.8481], ["O", 0.6558, 0.3144, 0.7078], ["O", 0.0646, 0.5653, 0.1401], ["O", 0.3175, 0.5213, 0.5531], ["O", 0.0603, 0.643, 0.3679], ["Y", 0.7548, 0.1662, 0.3972], ["Zn", 0.7241, 0.8155, 0.1425], ["O", 0.6524, 0.2856, 0.2691], ["O", 0.2072, 0.5308, 0.8213], ["O", 0.3955, 0.9543, 0.6861], ["Zn", 0.8889, 0.9675, 0.1616], ["Zn", 0.8953, 0.3683, 0.3414], ["O", 0.0578, 0.383, 0.3489], ["Y", 0.0253, 0.7525, 0.5058], ["Y", 0.6747, 0.4843, 0.1036], ["Y", 0.0872, 0.1891, 0.7301], ["O", 0.3633, 0.0119, 0.449], ["O", 0.1238, 0.2662, 0.1146], ["O", 0.5882, 0.6092, 0.4432], ["Zn", 0.5678, 0.2523, 0.5788], ["O", 0.9088, 0.875, 0.7656], ["O", 0.7614, 0.9484, 0.0332], ["Y", 0.658, 0.4999, 0.7935], ["Zn", 0.9959, 0.1616, 0.1123], ["Y", 0.1982, 0.2485, 0.2887], ["Zn", 0.3523, 0.4225, 0.4212], ["O", 0.36, 0.2056, 0.9895], ["O", 0.0084, 0.0074, 0.0579], ["O", 0.8642, 0.1887, 0.9871], ["Zn", 0.39, 0.1029, 0.1228], ["O", 0.1643, 0.0977, 0.8702], ["O", 0.658, 0.8486, 0.3077], ["O", 0.2949, 0.9677, 0.1436], ["O", 0.837, 0.4552, 0.0134], ["O", 0.9054, 0.1506, 0.5094], ["O", 0.5026, 0.3531, 0.4609], ["O", 0.5605, 0.0783, 0.1165], ["Y", 0.4709, 0.6361, 0.5929], ["Y", 0.3649, 0.8158, 0.8268], ["Y", 0.5158, 0.7247, 0.3115], ["Zn", 0.858, 0.6236, 0.9791], ["O", 0.5331, 0.5327, 0.2278], ["O", 0.308, 0.4732, 0.0263], ["O", 0.8405, 0.427, 0.7728], ["O", 0.1317, 0.0797, 0.3288], ["O", 0.059, 0.6592, 0.6674], ["O", 0.6842, 0.1234, 0.5856], ["O", 0.7825, 0.3497, 0.4652], ["Y", 0.7163, 0.7985, 0.7586], ["Y", 0.2551, 0.9282, 0.3291], ["O", 0.3273, 0.7265, 0.6719], ["Zn", 0.0983, 0.3545, 0.503], ["Y", 0.7283, 0.1902, 0.1205], ["Zn", 0.3113, 0.8636, 0.5678], ["Zn", 0.2949, 0.1339, 0.5304], ["Zn", 0.5103, 0.2508, 0.9772], ["Zn", 0.8129, 0.8644, 0.3799], ["Zn", 0.3913, 0.4906, 0.164], ["O", 0.3489, 0.7698, 0.2555], ["O", 0.9017, 0.1438, 0.7485]]}, "structure_after_r2scan": {"lattice_angstrom": [[11.554, 0.021, -0.016], [0.021, 11.735, -0.079], [-0.016, -0.079, 11.969]], "sites_fractional": [["O", 0.5325, 0.1438, 0.873], ["Y", 0.9125, 0.6477, 0.2585], ["O", 0.2598, 0.2849, 0.7774], ["O", 0.8027, 0.483, 0.2562], ["Y", 0.5762, 0.9708, 0.9511], ["O", 0.1527, 0.0917, 0.5878], ["Y", 0.8387, 0.2954, 0.6306], ["Zn", 0.7115, 0.7073, 0.5206], ["O", 0.5481, 0.8144, 0.0754], ["Y", 0.8373, 0.0072, 0.6259], ["Zn", 0.2188, 0.6102, 0.6642], ["O", 0.8441, 0.7037, 0.4291], ["O", 0.5531, 0.5379, 0.9526], ["Zn", 0.3801, 0.8122, 0.1048], ["O", 0.0334, 0.3591, 0.6416], ["O", 0.375, 0.1896, 0.2614], ["O", 0.3727, 0.9694, 0.926], ["O", 0.0022, 0.6382, 0.9032], ["Zn", 0.6796, 0.1715, 0.805], ["Y", 0.3608, 0.368, 0.6547], ["O", 0.1716, 0.857, 0.4709], ["O", 0.7821, 0.6636, 0.114], ["O", 0.9307, 0.8291, 0.238], ["O", 0.9273, 0.926, 0.4817], ["O", 0.6067, 0.3307, 0.0688], ["Y", 0.6461, 0.4419, 0.3709], ["Zn", 0.6215, 0.9896, 0.2495], ["Zn", 0.1508, 0.532, 0.2892], ["Y", 0.1822, 0.9818, 0.9928], ["Y", 0.2137, 0.3093, 0.96], ["O", 0.2545, 0.2961, 0.4816], ["Zn", 0.0454, 0.0529, 0.4626], ["O", 0.2919, 0.4459, 0.2788], ["Y", 0.9788, 0.3945, 0.1044], ["Zn", 0.5078, 0.2042, 0.3479], ["O", 0.6994, 0.8712, 0.5872], ["O", 0.7891, 0.049, 0.2466], ["Y", 0.5323, 0.9736, 0.5451], ["O", 0.733, 0.6615, 0.8781], ["Zn", 0.8596, 0.3306, 0.894], ["O", 0.6574, 0.6433, 0.6638], ["O", 0.8933, 0.2561, 0.2065], ["O", 0.7119, 0.0005, 0.8027], ["Zn", 0.5628, 0.7007, 0.9551], ["O", 0.472, 0.8005, 0.4902], ["Zn", 0.0301, 0.7728, 0.8015], ["O", 0.1609, 0.8185, 0.9002], ["Y", 0.8793, 0.0273, 0.9], ["O", 0.4279, 0.1881, 0.6343], ["Y", 0.0229, 0.4988, 0.7749], ["Y", 0.1747, 0.63, 0.9869], ["O", 0.3538, 0.7012, 0.976], ["O", 0.5907, 0.0641, 0.3924], ["O", 0.0335, 0.3645, 0.9165], ["O", 0.4665, 0.4999, 0.7391], ["Zn", 0.3916, 0.531, 0.8911], ["Y", 0.3608, 0.109, 0.7995], ["O", 0.5444, 0.8142, 0.8368], ["O", 0.6605, 0.3135, 0.7192], ["O", 0.0656, 0.5579, 0.1397], ["O", 0.3184, 0.5217, 0.5527], ["O", 0.066, 0.636, 0.3722], ["Y", 0.7649, 0.1575, 0.3983], ["Zn", 0.7111, 0.8088, 0.1235], ["O", 0.6533, 0.2678, 0.2902], ["O", 0.2161, 0.5417, 0.8203], ["O", 0.3876, 0.9574, 0.6861], ["Zn", 0.8868, 0.9496, 0.1467], ["Zn", 0.8946, 0.371, 0.3389], ["O", 0.0599, 0.3818, 0.3478], ["Y", 0.0234, 0.7515, 0.5021], ["Y", 0.6697, 0.5022, 0.0982], ["Y", 0.0911, 0.19, 0.7213], ["O", 0.3639, 0.0092, 0.448], ["O", 0.1245, 0.2665, 0.1222], ["O", 0.5887, 0.6039, 0.447], ["Zn", 0.5769, 0.2475, 0.5911], ["O", 0.9086, 0.8801, 0.7662], ["O", 0.7671, 0.9308, 0.0211], ["Y", 0.6602, 0.5059, 0.789], ["Zn", 0.0171, 0.1397, 0.1831], ["Y", 0.2097, 0.2589, 0.288], ["Zn", 0.3578, 0.4257, 0.4232], ["O", 0.3472, 0.1928, 0.0046], ["O", 0.0016, 0.0302, 0.0565], ["O", 0.7904, 0.192, 0.9479], ["Zn", 0.3948, 0.0937, 0.1302], ["O", 0.1619, 0.104, 0.8649], ["O", 0.6687, 0.8359, 0.2885], ["O", 0.2905, 0.9623, 0.1412], ["O", 0.8281, 0.4501, 0.0076], ["O", 0.9187, 0.1583, 0.5121], ["O", 0.505, 0.3482, 0.4706], ["O", 0.5655, 0.0694, 0.1171], ["Y", 0.4739, 0.6393, 0.5946], ["Y", 0.3518, 0.819, 0.8236], ["Y", 0.5174, 0.7235, 0.321], ["Zn", 0.8581, 0.6233, 0.9748], ["O", 0.5321, 0.5406, 0.2284], ["O", 0.3037, 0.4683, 0.024], ["O", 0.8445, 0.4353, 0.7658], ["O", 0.1159, 0.0886, 0.3128], ["O", 0.0561, 0.6609, 0.6655], ["O", 0.6968, 0.1306, 0.5785], ["O", 0.788, 0.3524, 0.4639], ["Y", 0.7185, 0.8018, 0.7625], ["Y", 0.2541, 0.9301, 0.3247], ["O", 0.3233, 0.733, 0.665], ["Zn", 0.0958, 0.354, 0.4994], ["Y", 0.722, 0.1958, 0.1275], ["Zn", 0.3056, 0.8704, 0.5643], ["Zn", 0.3007, 0.1354, 0.5281], ["Zn", 0.4981, 0.2508, 0.9932], ["Zn", 0.8241, 0.8659, 0.3639], ["Zn", 0.3947, 0.4884, 0.1558], ["O", 0.3511, 0.7743, 0.2594], ["O", 0.9066, 0.1479, 0.7475]]}, "run_times": ["r²SCAN and HSE06 on the channel's crystal in our DFT code (8 atoms): 8 s on 16 vCPUs (Intel Xeon).", "melt, quench and vibrations of the glass with PET-MAD, 6 runs (117 atoms): 1,657 to 2,624 s each on 4 vCPUs (AMD EPYC).", "r²SCAN relaxation of the glass in our DFT code, 6 runs (117 atoms): 136 to 1,255 s each on 16 vCPUs (AMD EPYC, Intel Xeon).", "levels of the glass in our DFT code, once with HSE06 and twice with dielectric-dependent PBE0, 6 runs (117 atoms): 314 to 1,320 s each on 16 vCPUs (AMD EPYC, Intel Xeon).", "melt and quench of the insulator on the channel with PET-MAD, 10 runs (288 atoms): 622 to 1,506 s each on 16 vCPUs (AMD EPYC, Intel Xeon).", "r²SCAN relaxation of the stack in our DFT code, 10 runs (384 atoms): 258 to 739 s each on 16 vCPUs (AMD EPYC, Intel Xeon)."]}